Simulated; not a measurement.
{"formula": "YScGa2", "space_group": "Amm2", "property": "plasma frequency and Fermi velocity", "method": {"name": "r²SCAN", "program": "The DFT code and BoltzTraP2 26.3.1", "known_error": "In our tests on 28 metals, its plasma frequencies missed the measured ones by 13% in the median and were mostly too high, most of all in the magnets Fe and FeSn, at 1.7 and 2.6 times the measured."}, "notes": ["BoltzTraP2 interpolated the bands from 385 irreducible k-points. The sums over the Fermi surface are at 300 K, without spin–orbit coupling. The plasma frequency is Drude's, unscreened. All electrons are taken to have one mean free path λ, which isn't calculated. Correlations that make electrons heavier are left out.", "These are the figures of the magnetic order that is given, and can change much with that order."], "caution": "The crystal's structure or ground state is in some doubt; see the notes after the results.", "structure": {"cell": {"a": 3.981, "b": 4.186, "c": 10.551}, "sites": [["Y", "2a", 0, 0, 0], ["Sc", "2b", 0.5, 0, 0.2762], ["Ga", "2a", 0, 0, 0.7199], ["Ga", "2b", 0.5, 0, 0.5676]], "relaxed_in": "r²SCAN", "starting_structure": "a calculated one from the Open Quantum Materials Database"}, "values": {"plasma_frequency_eV": 3.14, "rms_fermi_velocity_1e5_m_per_s": 3.68, "resistivity_times_mean_free_path_1e-16_ohm_m2": 19.6, "lowest_plasma_frequency_eV": 2.64, "highest_plasma_frequency_eV": 3.44, "resistivity_times_mean_free_path_along_best_axis_1e-16_ohm_m2": 16.0, "resistivity_times_mean_free_path_along_worst_axis_1e-16_ohm_m2": 25.7, "spin_polarisation_of_current_percent": 25}, "ground_state": {"method": "r²SCAN", "program": "dft", "energy_above_hull_meV_per_atom": 31, "magnetic_order": "ferromagnetic", "kind_of_order_is_decided_in_this_method": false}, "notes_on_the_results": {"notes": ["The plasma frequency is 3.44 eV along a, 3.29 along b and 2.64 along c, with a root mean square of 3.14.", "The resistivity times λ is 16.0 × 10⁻¹⁶ Ω m² along a, 19.3 along b and 25.7 along c, with a harmonic mean of 19.6.", "The mean plasma frequency is 2.48 eV for the majority spin and 1.93 eV for the minority spin, which add in squares. In these sums the two spins have 0.41 and 0.20 states per eV and atom, with root-mean-square velocities of 3.55 and 3.93 × 10⁵ m/s. With one relaxation time, the current's spin polarisation is 25%, in favour of the majority spin.", "The remaining notes are on the crystal's structure and ground state.", "The magnetic order is undecided, since a rougher run with opposed spins, which are slight within the atomic spheres, ended near or below parallel spins and wasn't followed up. DFT often gives a metal weak moments that the real one lacks, so this one's may not be real."]}, "run_times": {"this_property": ["r²SCAN single point with band energies, 3 runs (4 atoms, 2,496 k-points, spin-polarised): from 33 s (bands at 161 k-points) to 42 s (bands at 385 k-points) on 16 vCPUs (AMD EPYC), summing to 1.9 min.", "BoltzTraP2, band interpolation and Boltzmann transport, 2 runs (4 atoms, 10 bands): 5 s (161 irreducible k-points) and 7 s (385 irreducible k-points) on 4 vCPUs (AMD EPYC).", "Together these used 32 vCPU-minutes."]}}